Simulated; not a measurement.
{"formula": "TlLaCdCl6", "space_group": "P-31c", "property": "Bader charges", "method": {"name": "r²SCAN+rVV10, with Bader's analysis of the density", "program": "our DFT code", "known_error": "In our tests on over 100 crystals, our DFT code's and VASP's mean charges of an element differed by 0.01 e in the median, and by about 0.3 e at most, in perchlorates, where our DFT code's match a calculation with all the electrons."}, "notes": ["A Bader charge is not an oxidation state: in a salt it's usually smaller, and in an alloy it also counts how the atoms share the space.", "Our own script averages the atoms' charges, and gives any maximum of the density on a bond between two like atoms of a non-metal or metalloid to those atoms.", "The values leave out spin–orbit coupling.", "The remaining notes are on the crystal's structure and ground state.", "Without spin–orbit coupling, the gap in r²SCAN+rVV10 of a halide of Tl or Pb is typically about 10% too narrow."], "values": {"mean_charges_e": {"Tl": 0.79, "La": 2.13, "Cd": 1.23, "Cl": -0.69}, "mean_basin_volumes_Å3": {"Tl": 32.8, "La": 21.1, "Cd": 15.9, "Cl": 34.6}}, "structure": {"cell": {"a": 7.087, "c": 13.112}, "sites": [["Tl", "2b", 0, 0, 0], ["La", "2c", "1/3", "2/3", 0.25], ["Cd", "2d", "2/3", "1/3", 0.25], ["Cl", "12i", 0.0174, 0.3803, 0.6326]], "relaxed_in": "r²SCAN+rVV10", "starting_structure": "a calculated one from the Alexandria database"}, "ground_state": {"method": "r²SCAN+rVV10", "program": "our DFT code", "energy_above_hull_meV_per_atom": 98, "magnetic_order": "none"}, "notes_on_the_results": {"notes": ["The basins leave out 3% of the cell, where the density is under 0.001 electrons per bohr³."]}, "run_times": {"this_property": ["Our DFT code, r²SCAN+rVV10 single point with Bader charges (18 atoms, 75 k-points): 14 s on 16 vCPUs (Intel Xeon)."]}}